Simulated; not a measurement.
{"series": "Ions by the loss of Cl from MClBr3, in the gas", "what_changes": "the central atom, M", "about": "These values are gathered from the members' own records, and the series may have further members that aren't given here. A pair of members is compared in the methods that have both. The methods disagree on it if two put it in opposite orders, each by more than any stated margin, and it's otherwise too close to tell if one is within that margin. Signs are counted likewise. A percentage is null where the mean size is within the margin. Agreement between methods doesn't show that they're right.", "quantities": [{"quantity": "the threshold at 0 K of dissociative attachment, with the electron on what is lost, in eV", "methods_and_checks": ["A threshold is the least energy that an electron has to bring for the parts at rest, with no barrier or resonance calculated, and a negative one means that the step gives out energy. Single points in PySCF, in a triple-zeta basis with diffuse functions (quadruple zeta for CCSD(T)), on ωB97X-D3(BJ) structures, with a shared spin–orbit shift and, unless the value is vertical, zero-point energy. A member may never have been made. Each ion has the lowest form that any start reached. Other isomers weren't searched for, and may lie lower. Thresholds of attachment aren't checked against measurements."], "members": [{"member": "e⁻ + TiClBr3 → TiBr3 + Cl⁻", "note": "ωB97M-V is 0.47 eV from CCSD(T) for this value, so the main value is unsure. CCSD(T) is unsure, since its triples move it by 0.70 eV for this value.", "ωB97M-V": 0.01, "PBE0-D3(BJ)": 0.28, "r²SCAN-D4": 0.59, "B2GP-PLYP-D3(BJ)": 0.62, "CCSD(T)": 0.49}, {"member": "e⁻ + ZrClBr3 → ZrBr3 + Cl⁻", "ωB97M-V": 1.24, "PBE0-D3(BJ)": 1.33, "r²SCAN-D4": 1.36, "B2GP-PLYP-D3(BJ)": 1.44, "CCSD(T)": 1.35}, {"member": "e⁻ + HfClBr3 → HfBr3 + Cl⁻", "ωB97M-V": 1.62, "PBE0-D3(BJ)": 1.66, "r²SCAN-D4": 1.66, "B2GP-PLYP-D3(BJ)": 1.75, "CCSD(T)": 1.67}, {"member": "e⁻ + TaClBr3 → TaBr3 + Cl⁻", "note": "The singlet of TaBr3 lies too close to its triplet to be sure of its spin.", "ωB97M-V": 0.88, "PBE0-D3(BJ)": 0.96, "r²SCAN-D4": 0.99, "B2GP-PLYP-D3(BJ)": 1.07, "CCSD(T)": 0.91}, {"member": "e⁻ + MoClBr3 → MoBr3 + Cl⁻", "ωB97M-V": -0.25, "PBE0-D3(BJ)": -0.05, "r²SCAN-D4": 0.13, "B2GP-PLYP-D3(BJ)": 0.08, "CCSD(T)": -0.12}, {"member": "e⁻ + WClBr3 → WBr3 + Cl⁻", "ωB97M-V": 0.26, "PBE0-D3(BJ)": 0.38, "r²SCAN-D4": 0.51, "B2GP-PLYP-D3(BJ)": 0.5, "CCSD(T)": 0.27}, {"member": "e⁻ + RuClBr3 → RuBr3 + Cl⁻", "ωB97M-V": -1.12, "PBE0-D3(BJ)": -1.0, "r²SCAN-D4": -0.87, "B2GP-PLYP-D3(BJ)": -0.69, "CCSD(T)": -1.02}, {"member": "e⁻ + IrClBr3 → IrBr3 + Cl⁻", "note": "The methods disagree on the spin of IrClBr3: the quartet is lower in PBE0-D3(BJ) and r²SCAN-D4, by up to 0.16 eV. The relaxed IrClBr3 is taken as the doublet in every method.", "ωB97M-V": -1.37, "PBE0-D3(BJ)": -1.19, "r²SCAN-D4": -1.1, "B2GP-PLYP-D3(BJ)": -1.11, "CCSD(T)": -1.32}, {"member": "e⁻ + CClBr3 → CBr3 + Cl⁻", "ωB97M-V": -0.64, "PBE0-D3(BJ)": -0.72, "r²SCAN-D4": -0.85, "B2GP-PLYP-D3(BJ)": -0.67, "CCSD(T)": -0.63}, {"member": "e⁻ + SiClBr3 → SiBr3 + Cl⁻", "ωB97M-V": 0.98, "PBE0-D3(BJ)": 0.86, "r²SCAN-D4": 0.78, "B2GP-PLYP-D3(BJ)": 0.91, "CCSD(T)": 0.97}, {"member": "e⁻ + GeClBr3 → GeBr3 + Cl⁻", "ωB97M-V": 0.05, "PBE0-D3(BJ)": 0.05, "r²SCAN-D4": -0.03, "B2GP-PLYP-D3(BJ)": 0.11, "CCSD(T)": 0.17}, {"member": "e⁻ + SnClBr3 → SnBr3 + Cl⁻", "ωB97M-V": -0.1, "PBE0-D3(BJ)": -0.12, "r²SCAN-D4": -0.19, "B2GP-PLYP-D3(BJ)": -0.1, "CCSD(T)": -0.02}], "agreement": {"margin": 0.05, "all methods": {"on_each_member's_sign": {"agree": 8, "disagree": 1, "too_close_to_tell": 3}, "on_each_pair's_order": {"agree": 60, "disagree": 4, "too_close_to_tell": 2}}, "PBE0-D3(BJ) against ωB97M-V": {"on_each_member's_sign": {"agree": 9, "disagree": 0, "too_close_to_tell": 3}, "on_each_pair's_order": {"agree": 63, "disagree": 2, "too_close_to_tell": 1}, "mean_difference": 0.0733, "mean_absolute_difference_as_percent_of_the_mean_size": 15.5, "mean_absolute_difference_in_changes_between_members_as_percent_of_their_mean_size": 12.5}, "r²SCAN-D4 against ωB97M-V": {"on_each_member's_sign": {"agree": 9, "disagree": 1, "too_close_to_tell": 2}, "on_each_pair's_order": {"agree": 60, "disagree": 4, "too_close_to_tell": 2}, "mean_difference": 0.118, "mean_absolute_difference_as_percent_of_the_mean_size": 30.3, "mean_absolute_difference_in_changes_between_members_as_percent_of_their_mean_size": 25.9}, "B2GP-PLYP-D3(BJ) against ωB97M-V": {"on_each_member's_sign": {"agree": 9, "disagree": 1, "too_close_to_tell": 2}, "on_each_pair's_order": {"agree": 60, "disagree": 3, "too_close_to_tell": 3}, "mean_difference": 0.196, "mean_absolute_difference_as_percent_of_the_mean_size": 29.9, "mean_absolute_difference_in_changes_between_members_as_percent_of_their_mean_size": 21.1}, "CCSD(T) against ωB97M-V": {"on_each_member's_sign": {"agree": 9, "disagree": 0, "too_close_to_tell": 3}, "on_each_pair's_order": {"agree": 64, "disagree": 1, "too_close_to_tell": 1}, "mean_difference": 0.0967, "mean_absolute_difference_as_percent_of_the_mean_size": 13.8, "mean_absolute_difference_in_changes_between_members_as_percent_of_their_mean_size": 10.8}}}, {"quantity": "the threshold at 0 K of dissociative ionisation, in eV", "methods_and_checks": ["A threshold is the least energy that an electron has to bring for the parts at rest, with no barrier or resonance calculated, and a negative one means that the step gives out energy. Single points in PySCF, in a triple-zeta basis with diffuse functions (quadruple zeta for CCSD(T)), on ωB97X-D3(BJ) structures, with a shared spin–orbit shift and, unless the value is vertical, zero-point energy. A member may never have been made. Each ion has the lowest form that any start reached. Other isomers weren't searched for, and may lie lower. The check that follows covers only the members that are marked as within it. On 16 measured thresholds of dissociative ionisation (of halomethanes, three hydrides and three carbonyls), ωB97M-V is off by a mean of 0.25 eV (2.1%), which passes the limit of 3% that was set beforehand, as do its trends."], "members": [{"member": "e⁻ + TiClBr3 → TiBr3⁺ + Cl + 2 e⁻", "ωB97M-V": 12.54, "PBE0-D3(BJ)": 12.49, "r²SCAN-D4": 12.53, "B2GP-PLYP-D3(BJ)": 12.43, "CCSD(T)": 12.51}, {"member": "e⁻ + ZrClBr3 → ZrBr3⁺ + Cl + 2 e⁻", "ωB97M-V": 12.58, "PBE0-D3(BJ)": 12.47, "r²SCAN-D4": 12.52, "B2GP-PLYP-D3(BJ)": 12.53, "CCSD(T)": 12.57}, {"member": "e⁻ + HfClBr3 → HfBr3⁺ + Cl + 2 e⁻", "ωB97M-V": 12.82, "PBE0-D3(BJ)": 12.72, "r²SCAN-D4": 12.81, "B2GP-PLYP-D3(BJ)": 12.77, "CCSD(T)": 12.79}, {"member": "e⁻ + MoClBr3 → MoBr3⁺ + Cl + 2 e⁻", "ωB97M-V": 12.18, "PBE0-D3(BJ)": 12.11, "r²SCAN-D4": 12.13, "B2GP-PLYP-D3(BJ)": 12.04, "CCSD(T)": 12.04}, {"member": "e⁻ + WClBr3 → WBr3⁺ + Cl + 2 e⁻", "note": "The singlet of WBr3⁺ lies too close to its triplet to be sure of its spin.", "ωB97M-V": 11.94, "PBE0-D3(BJ)": 11.86, "r²SCAN-D4": 11.87, "B2GP-PLYP-D3(BJ)": 11.83, "CCSD(T)": 11.78}, {"member": "e⁻ + RuClBr3 → RuBr3⁺ + Cl + 2 e⁻", "note": "The methods disagree on the spin of RuBr3⁺: the quintet is lower in PBE0-D3(BJ), by up to 0.02 eV. The relaxed RuBr3⁺ is taken as the triplet in every method.", "ωB97M-V": 11.76, "PBE0-D3(BJ)": 11.58, "r²SCAN-D4": 11.55, "B2GP-PLYP-D3(BJ)": 11.65, "CCSD(T)": 11.6}, {"member": "e⁻ + IrClBr3 → IrBr3⁺ + Cl + 2 e⁻", "note": "The methods disagree on the spin of IrClBr3: the quartet is lower in PBE0-D3(BJ) and r²SCAN-D4, by up to 0.16 eV. The relaxed IrClBr3 is taken as the doublet in every method. The methods disagree on the spin of IrBr3⁺: the doublet is lower in B2GP-PLYP-D3(BJ), by up to 0.03 eV. The relaxed IrBr3⁺ is taken as the quartet in every method.", "ωB97M-V": 11.49, "PBE0-D3(BJ)": 11.33, "r²SCAN-D4": 11.27, "B2GP-PLYP-D3(BJ)": 11.3, "CCSD(T)": 11.34}, {"member": "e⁻ + CClBr3 → CBr3⁺ + Cl + 2 e⁻", "note": "It's within the check.", "ωB97M-V": 10.73, "PBE0-D3(BJ)": 10.62, "r²SCAN-D4": 10.51, "B2GP-PLYP-D3(BJ)": 10.58, "CCSD(T)": 10.72}, {"member": "e⁻ + SiClBr3 → SiBr3⁺ + Cl + 2 e⁻", "ωB97M-V": 12.1, "PBE0-D3(BJ)": 12.06, "r²SCAN-D4": 12.06, "B2GP-PLYP-D3(BJ)": 11.99, "CCSD(T)": 12.08}, {"member": "e⁻ + GeClBr3 → GeBr3⁺ + Cl + 2 e⁻", "ωB97M-V": 11.77, "PBE0-D3(BJ)": 11.71, "r²SCAN-D4": 11.74, "B2GP-PLYP-D3(BJ)": 11.68, "CCSD(T)": 11.75}, {"member": "e⁻ + SnClBr3 → SnBr3⁺ + Cl + 2 e⁻", "ωB97M-V": 11.75, "PBE0-D3(BJ)": 11.66, "r²SCAN-D4": 11.72, "B2GP-PLYP-D3(BJ)": 11.64, "CCSD(T)": 11.72}], "agreement": {"margin": 0.05, "all methods": {"on_each_member's_sign": {"agree": 11, "disagree": 0}, "on_each_pair's_order": {"agree": 49, "disagree": 0, "too_close_to_tell": 6}}, "PBE0-D3(BJ) against ωB97M-V": {"on_each_member's_sign": {"agree": 11, "disagree": 0}, "on_each_pair's_order": {"agree": 50, "disagree": 0, "too_close_to_tell": 5}, "mean_difference": -0.0955, "mean_absolute_difference_as_percent_of_the_mean_size": 0.8, "mean_absolute_difference_in_changes_between_members_as_percent_of_their_mean_size": 7.6}, "r²SCAN-D4 against ωB97M-V": {"on_each_member's_sign": {"agree": 11, "disagree": 0}, "on_each_pair's_order": {"agree": 51, "disagree": 0, "too_close_to_tell": 4}, "mean_difference": -0.0864, "mean_absolute_difference_as_percent_of_the_mean_size": 0.7, "mean_absolute_difference_in_changes_between_members_as_percent_of_their_mean_size": 13.8}, "B2GP-PLYP-D3(BJ) against ωB97M-V": {"on_each_member's_sign": {"agree": 11, "disagree": 0}, "on_each_pair's_order": {"agree": 50, "disagree": 0, "too_close_to_tell": 5}, "mean_difference": -0.111, "mean_absolute_difference_as_percent_of_the_mean_size": 0.9, "mean_absolute_difference_in_changes_between_members_as_percent_of_their_mean_size": 6.8}, "CCSD(T) against ωB97M-V": {"on_each_member's_sign": {"agree": 11, "disagree": 0}, "on_each_pair's_order": {"agree": 49, "disagree": 0, "too_close_to_tell": 6}, "mean_difference": -0.0691, "mean_absolute_difference_as_percent_of_the_mean_size": 0.6, "mean_absolute_difference_in_changes_between_members_as_percent_of_their_mean_size": 10.8}}}, {"quantity": "the threshold at 0 K of dissociative attachment, with the electron on what remains, in eV", "methods_and_checks": ["A threshold is the least energy that an electron has to bring for the parts at rest, with no barrier or resonance calculated, and a negative one means that the step gives out energy. Single points in PySCF, in a triple-zeta basis with diffuse functions (quadruple zeta for CCSD(T)), on ωB97X-D3(BJ) structures, with a shared spin–orbit shift and, unless the value is vertical, zero-point energy. A member may never have been made. Each ion has the lowest form that any start reached. Other isomers weren't searched for, and may lie lower. Thresholds of attachment aren't checked against measurements."], "members": [{"member": "e⁻ + TiClBr3 → TiBr3⁻ + Cl", "note": "ωB97M-V is 0.66 eV from CCSD(T) for this value, so the main value is unsure. CCSD(T) is unsure, since its triples move it by 1.15 eV for this value.", "ωB97M-V": 1.15, "PBE0-D3(BJ)": 1.55, "r²SCAN-D4": 2.13, "B2GP-PLYP-D3(BJ)": 1.94, "CCSD(T)": 1.82}, {"member": "e⁻ + ZrClBr3 → ZrBr3⁻ + Cl", "note": "The singlet of ZrBr3⁻ lies too close to its triplet to be sure of its spin.", "ωB97M-V": 3.27, "PBE0-D3(BJ)": 3.33, "r²SCAN-D4": 3.45, "B2GP-PLYP-D3(BJ)": 3.53, "CCSD(T)": 3.39}, {"member": "e⁻ + HfClBr3 → HfBr3⁻ + Cl", "ωB97M-V": 3.82, "PBE0-D3(BJ)": 3.94, "r²SCAN-D4": 4.03, "B2GP-PLYP-D3(BJ)": 3.9, "CCSD(T)": 3.69}, {"member": "e⁻ + MoClBr3 → MoBr3⁻ + Cl", "note": "CCSD(T) is unsure, since its triples move it by 0.65 eV for this value.", "ωB97M-V": 0.55, "PBE0-D3(BJ)": 0.84, "r²SCAN-D4": 1.17, "B2GP-PLYP-D3(BJ)": 1.0, "CCSD(T)": 0.67}, {"member": "e⁻ + WClBr3 → WBr3⁻ + Cl", "ωB97M-V": 1.73, "PBE0-D3(BJ)": 1.88, "r²SCAN-D4": 2.13, "B2GP-PLYP-D3(BJ)": 2.06, "CCSD(T)": 1.7}, {"member": "e⁻ + RuClBr3 → RuBr3⁻ + Cl", "note": "CCSD(T) is unsure, since its triples move it by 0.87 eV for this value.", "ωB97M-V": -1.49, "PBE0-D3(BJ)": -1.13, "r²SCAN-D4": -0.74, "B2GP-PLYP-D3(BJ)": -0.84, "CCSD(T)": -1.35}, {"member": "e⁻ + IrClBr3 → IrBr3⁻ + Cl", "note": "The methods disagree on the spin of IrClBr3: the quartet is lower in PBE0-D3(BJ) and r²SCAN-D4, by up to 0.16 eV. The relaxed IrClBr3 is taken as the doublet in every method. The quartet of IrBr3⁻ lies too close to its doublet to be sure of its spin.", "ωB97M-V": -1.35, "PBE0-D3(BJ)": -0.93, "r²SCAN-D4": -0.61, "B2GP-PLYP-D3(BJ)": -0.9, "CCSD(T)": -1.24}, {"member": "e⁻ + CClBr3 → CBr3⁻ + Cl", "ωB97M-V": 0.66, "PBE0-D3(BJ)": 0.64, "r²SCAN-D4": 0.46, "B2GP-PLYP-D3(BJ)": 0.58, "CCSD(T)": 0.51}, {"member": "e⁻ + SiClBr3 → SiBr3⁻ + Cl", "ωB97M-V": 1.35, "PBE0-D3(BJ)": 1.39, "r²SCAN-D4": 1.45, "B2GP-PLYP-D3(BJ)": 1.37, "CCSD(T)": 1.37}, {"member": "e⁻ + GeClBr3 → GeBr3⁻ + Cl", "ωB97M-V": -0.23, "PBE0-D3(BJ)": -0.16, "r²SCAN-D4": -0.17, "B2GP-PLYP-D3(BJ)": -0.17, "CCSD(T)": -0.17}, {"member": "e⁻ + SnClBr3 → SnBr3⁻ + Cl", "ωB97M-V": -0.53, "PBE0-D3(BJ)": -0.51, "r²SCAN-D4": -0.51, "B2GP-PLYP-D3(BJ)": -0.63, "CCSD(T)": -0.56}], "agreement": {"margin": 0.05, "all methods": {"on_each_member's_sign": {"agree": 11, "disagree": 0}, "on_each_pair's_order": {"agree": 51, "disagree": 4}}, "PBE0-D3(BJ) against ωB97M-V": {"on_each_member's_sign": {"agree": 11, "disagree": 0}, "on_each_pair's_order": {"agree": 53, "disagree": 2}, "mean_difference": 0.174, "mean_absolute_difference_as_percent_of_the_mean_size": 12.1, "mean_absolute_difference_in_changes_between_members_as_percent_of_their_mean_size": 9.4}, "r²SCAN-D4 against ωB97M-V": {"on_each_member's_sign": {"agree": 11, "disagree": 0}, "on_each_pair's_order": {"agree": 52, "disagree": 2, "too_close_to_tell": 1}, "mean_difference": 0.351, "mean_absolute_difference_as_percent_of_the_mean_size": 26.4, "mean_absolute_difference_in_changes_between_members_as_percent_of_their_mean_size": 21.8}, "B2GP-PLYP-D3(BJ) against ωB97M-V": {"on_each_member's_sign": {"agree": 11, "disagree": 0}, "on_each_pair's_order": {"agree": 52, "disagree": 3}, "mean_difference": 0.265, "mean_absolute_difference_as_percent_of_the_mean_size": 20.3, "mean_absolute_difference_in_changes_between_members_as_percent_of_their_mean_size": 17.4}, "CCSD(T) against ωB97M-V": {"on_each_member's_sign": {"agree": 11, "disagree": 0}, "on_each_pair's_order": {"agree": 52, "disagree": 3}, "mean_difference": 0.0818, "mean_absolute_difference_as_percent_of_the_mean_size": 9.8, "mean_absolute_difference_in_changes_between_members_as_percent_of_their_mean_size": 10.8}}}]}